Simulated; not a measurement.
{"property": "core-level binding energies and their shifts (XPS)", "surface": "hydroxylated hexagonal La₂O₃(0001), with 10.0 OH per nm²", "species": "What this step leaves on the surface.", "step": "First ligand exchange, on hydroxylated hexagonal La₂O₃(0001), with 10.0 OH per nm²: SiMe₃(NMe₂) binds at O–H and loses NMe₂ as HNMe₂", "equation": "O–H* + SiMe₃(NMe₂) → O–SiMe₃* + HNMe₂", "notation": "A star marks what is bound to the surface. Me is methyl and NMe₂ is dimethylamido.", "molecules": ["SiMe₃(NMe₂), (dimethylamino)trimethylsilane (DMATMS)", "HNMe₂, dimethylamine"], "structure_from": "r²SCAN+rVV10 in our DFT code relaxed it, after a search with a learned potential. In that functional the step's energy is -1.13 eV, where a negative one is downhill. That doesn't show that the step occurs, and the product may have lower forms.", "series": ["Core levels after a step on several surfaces: SiMe₃(NMe₂) binds at X–H and loses NMe₂ as HNMe₂, changing the surface"], "slab": "The slab was cut from the bulk crystal, with 2 layers of five planes, of which the lowest is held. Water was split on it, at places that were sought with the learned potential PET-MAD and ranked in r²SCAN+rVV10. Its top layer is an oxyhydroxide, with one OH in twelve buried. Its back is bare and relaxed. Here its cell has 60 O, 36 La, 20 H, Si and 3 C in all, on 1.20 nm², which makes 0.83 of the added species per nm². The ending has many forms. This is the lowest that a search found in this cell, and an adsorbate may bring about a lower one. The clean face is metastable, as a rearranged form of a slab of 108 atoms lies about 0.2 eV lower in r²SCAN+rVV10.", "definition": "A binding energy is the energy that takes one electron out of that atom's core shell, with the other electrons relaxed and the nuclei held, as in the main line of an X-ray photoelectron spectrum (XPS). It counts from the clean face's vacuum level, with the substrate's own lines held where they are on the clean face, as spectra are aligned in practice. A measured spectrum counts from the sample's Fermi level, and so lies several eV lower, so it's the distances between the lines here, the substrate's included, that compare with one. A shift is this line less the other, so that a positive one is a higher binding energy. Its initial-state part is the change in the depth of the shell's Kohn–Sham level without a hole, and its final-state part is the rest, which is negative where the hole is better screened. Satellites, multiplets and vibrations are left out.", "method": "Plane-wave PAW DFT in VASP 6.6.1, in r²SCAN, HSE06 and PBEsol, all on that one structure, with a cutoff of 450 eV, real-space projectors, Gaussian smearing of 0.05 eV, the Γ point, and the Coulomb kernel cut off across the vacuum. The PAW files are O, La, H, Si_GW and C. Each energy is the difference of two self-consistent total energies, with and without the hole (ΔSCF). The hole is spherical and has no spin, and the rest of the core is frozen. The runs have no spin. The electron leaves the slab. Our own classical correction turns the thin slab, with a hole in every cell, into a thick solid with one hole. It treats the hole as a charge in a layered dielectric (after Komsa and Pasquarello, Phys. Rev. Lett. 110, 095505, 2013), whose permittivity is the slab's own answer to a field in r²SCAN. With a hole the bands' fillings are held, with few or no empty bands, so VASP's warnings of too few bands and of their order are expected. The energy is minimised until a step gains under 3 meV, or for at most 16 steps (twice, if those still gain over 30), in PBEsol from the ground state's orbitals, and then in each other functional from the last one's. That aims at the state which grows out of the ground state, though where the hole pulls an empty level down, electrons can drift into it. Charges are Bader's, from critic2, and count the hole's own. They're only a rough guide to a shift, since a hole makes its atom's basin swell, and the border between two atoms of one element moves easily. So a species' gain of Bader electrons overstates what the hole draws from the slab, most of all where its atom is bonded to the surface. A bond here is a distance within about 0.4 Å of the sum of two covalent radii. For H that is 0.3 Å, so a line's fragment may be named without an H that bridges to the surface.", "scale": "The calculation gives only differences, so each functional is made to match one measured line of each element, which no shift depends on: Si 2p3/2 at 107.1 eV in SiH4 gas (our estimate from the 107.3 eV that Ozaki et al., 2016 give for Si 2p, which we take for the doublet's centre); C 1s at 290.84 eV in CH4 gas (as given by Wang and Chong, 2025); O 1s at 539.9 eV in H2O gas (as given by Ozaki et al., 2016).", "known_errors": "Our lab check was on OH, water and small molecules on oxides, half of them on TiO₂. r²SCAN missed 14 measured shifts between two lines of one element in one sample by 0.30 eV on average, or 11% of their mean size (HSE06 by 0.31 eV and PBEsol by 0.29 eV), and by 1.1 at most, and had the right sign in 14 of the 14 of 0.2 eV or more. It missed 4 distances between lines of unlike elements by 0.34 eV on average, or 0.16% (HSE06 by 0.26 eV and PBEsol by 0.53 eV), and by 0.5 at most. That met our own marks. It had no case like this one, with such a species on this sort of substrate, so these values' errors may be larger. On the molecules by which we chose the PAW files, r²SCAN's shifts differed on average from those of all-electron PySCF, whose whole core relaxes, by 0.18 eV for Si (7%; 6 molecules; 0.11 eV in the final-state part alone), 0.05 eV for C (1%; 10 molecules; 0.03 eV in the final-state part alone) and 0.03 eV for O (2%; 8 molecules; 0.05 eV in the final-state part alone). In tests on a few insulators and semiconductors, a line moved by 0.03 eV on average and 0.16 at most with the holes twice as far apart, at the same coverage (21 holes, in PBEsol); by 0.03 eV on average and 0.10 at most with a thicker slab (9 holes, in PBEsol); by 0.01 eV on average and 0.08 at most with a finer k-mesh (15 holes, in PBEsol); by 0.03 eV on average and 0.13 at most with a cutoff of 600 eV and exact projectors (9 holes, in r²SCAN). Between our thin slabs of one compound, the distance of the substrate's own lines from each other varies by up to about 0.4 eV (0.7 in SrTiO₃). No shift of a surface species from a free molecule was checked against measurements, and such a one also has the error of the face's vacuum level. The lines are for this coverage, and include the field of the species in the other cells. In three PBEsol tests outside metals, a quarter of the coverage moved a line by 0.14 to 0.37 eV, or 14 to 27% of the species' change to the vacuum level. A line also depends on its structure: bonds 0.02 Å shorter moved one molecule's Hf 4f by 0.22 eV.", "not_calculated": "La's line, which charge transfer splits in two.", "substrate": {"about": "Its own lines are of a hole on one atom near the clean slab's middle, which is only 6 Å under its outermost atoms, moved by their initial-state shifts to the mean of that element's atoms there.", "doubt": "The energy of the hole in O was slow to settle, so such a line, and the shifts from it, are less sure.", "binding_energy_eV": {"O 1s": {"r²SCAN": 532.08, "HSE06": 532.0, "PBEsol": 532.34}}, "standard_deviation_of_those_atoms'_levels_in_r²SCAN_eV": {"O": 0.11}, "electronic_permittivity_in_the_slab's_middle_in_r²SCAN": 4.2, "change_of_the_vacuum_level_from_the_clean_face's_in_r²SCAN_eV": 0.23}, "lines": [{"line": "Si 2p3/2", "atom": "Si1", "which_is": "Si in C3H9Si, bonded to 3 C, and to O of the surface", "atoms_like_it_with_itself": 1, "bond_lengths_ang": {"C": [1.87, 1.88, 1.89], "surface O": [1.62]}, "height_over_the_clean_face's_outermost_heavy_atom_ang": 1.5, "doubt": "Its energy was slow to settle, as La₂O₃'s is without a hole too, and so is a little less sure.", "binding_energy_eV": {"r²SCAN": 104.51, "HSE06": 104.55, "PBEsol": 104.43}, "shifts": [{"from": "free SiMe3(NMe2)'s Si bonded to N and 3 C", "eV": {"r²SCAN": -1.35, "HSE06": -1.33, "PBEsol": -1.43}, "initial-state_part_in_r²SCAN_eV": -0.43, "final-state_part_in_r²SCAN_eV": -0.92}], "in_r²SCAN": {"bader_charge_without_and_with_the_hole_e": [2.91, 2.28], "species'_gain_of_bader_electrons_with_the_hole": 0.26, "correction_for_the_hole's_images_already_included_eV": 3.33}}, {"line": "C 1s", "atom": "C2", "which_is": "C in C3H9Si, bonded to 3 H and Si", "atoms_like_it_with_itself": 3, "bond_lengths_ang": {"H": [1.09, 1.09, 1.1], "Si": [1.88]}, "height_over_the_clean_face's_outermost_heavy_atom_ang": 1.7, "doubt": "Its energy was slow to settle, as La₂O₃'s is without a hole too, and so is a little less sure.", "binding_energy_eV": {"r²SCAN": 288.19, "HSE06": 288.25, "PBEsol": 288.15}, "shifts": [{"from": "free SiMe3(NMe2)'s C bonded to 3 H and Si", "eV": {"r²SCAN": -1.48, "HSE06": -1.45, "PBEsol": -1.58}, "initial-state_part_in_r²SCAN_eV": -0.41, "final-state_part_in_r²SCAN_eV": -1.07}], "in_r²SCAN": {"bader_charge_without_and_with_the_hole_e": [-0.72, -1.4], "species'_gain_of_bader_electrons_with_the_hole": 0.1, "range_of_the_like_atoms'_initial-state_shifts_from_this_one_eV": [-0.03, 0.21], "correction_for_the_hole's_images_already_included_eV": 3.35}}, {"line": "O 1s", "atom": "O3", "which_is": "surface O bonded to 3 La, and to Si of the species", "atoms_like_it_with_itself": 1, "bond_lengths_ang": {"La": [2.49, 2.6, 2.97], "species Si": [1.62]}, "height_over_the_clean_face's_outermost_heavy_atom_ang": -0.1, "doubt": "Its energy was slow to settle, as La₂O₃'s is without a hole too, and so is a little less sure.", "binding_energy_eV": {"r²SCAN": 533.88, "HSE06": 533.84, "PBEsol": 533.96}, "shifts": [{"from": "the substrate's own line", "eV": {"r²SCAN": 1.8, "HSE06": 1.83, "PBEsol": 1.62}, "initial-state_part_in_r²SCAN_eV": 0.85, "final-state_part_in_r²SCAN_eV": 0.95}], "in_r²SCAN": {"bader_charge_without_and_with_the_hole_e": [-1.56, -0.91], "correction_for_the_hole's_images_already_included_eV": 3.14}}], "agreement_of_the_functionals": {"shifts_whose_sign_they_agree_on": 3, "shifts_whose_sign_they_disagree_on": 0, "their_mean_span": "0.15 eV, or 10% of the shifts' mean size"}, "clean_face's_top_atoms'_binding_energies_in_r²SCAN_eV": ["O bonded to H and 2 La, 0.0 Å deep: 534.17", "O bonded to H and 3 La, 0.3 Å deep: 534.66", "O bonded to 4 La, 2.4 Å deep: 532.16", "O bonded to 6 La, 3.3 Å deep: 531.82", "O bonded to 5 La, 3.2 Å deep: 531.90"], "structure": {"about": "In Å, with z along the outward normal. The atoms with lines are numbered, and the rest of the species and the slab's nearest atoms follow.", "cell_ang": [[11.786, 0.0, 0.0], [-5.893, 10.207, 0.0], [0.0, 0.0, 25.0]], "atoms": ["Si1 0.00 0.00 0.00", "C2 -0.99 -1.58 0.25", "O3 0.14 0.31 -1.59", "C 1.69 -0.22 0.81", "H 2.16 -1.18 0.59", "H 2.38 0.57 0.52", "H 1.59 -0.18 1.90", "C -0.87 1.41 0.88", "H -1.01 1.19 1.94", "H -1.85 1.60 0.44", "H -0.29 2.33 0.80", "H -1.99 -1.46 -0.16", "H -1.09 -1.83 1.31", "H -0.53 -2.44 -0.24", "H 2.37 -1.07 -1.40", "La -1.70 1.30 -2.95", "H 0.12 -4.67 -1.35", "La 1.96 1.26 -3.17", "H -3.85 0.36 -0.73", "O 0.13 -4.15 -2.16", "H -1.70 3.91 -0.90", "O 2.40 -1.07 -2.36", "H 2.31 -3.41 -1.06", "O -3.61 0.34 -1.66", "La 0.21 -2.07 -3.37", "O -1.64 3.57 -1.80", "H 2.17 3.37 -0.84", "O -1.82 -0.99 -3.68", "O 0.04 2.50 -3.92", "O 0.75 -0.14 -4.73", "H -3.68 -4.15 -1.42", "O 3.07 -3.82 -1.49", "La -3.89 -1.88 -3.15", "O -3.24 -4.07 -2.27", "O 2.18 3.29 -1.80"]}, "run_times": ["the ground state of a slab in VASP, in PBEsol and then r²SCAN and then HSE06, with its answer to a field (120 atoms): 3,926 s on 16 vCPUs (AMD EPYC).", "a core hole of a slab in VASP, in PBEsol and then r²SCAN and then HSE06, 3 runs (120 atoms): 1,988 to 2,706 s each on 16 vCPUs (AMD EPYC, Intel Xeon)."]}